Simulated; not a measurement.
{"series": "Competing phases: rutile TiO₂ with n times 1 In for Ti and 1 interstitial H, in the lowest arrangement found, stress-free", "what_changes": "the share", "about": "These values are gathered from the members' own records, and the series may have further members that aren't given here. A pair of members is compared in the methods that have both. The methods disagree on it if two put it in opposite orders, each by more than any stated margin, and it's otherwise too close to tell if one is within that margin. Signs are counted likewise. A percentage is null where the mean size is within the margin. Agreement between methods doesn't show that they're right.", "quantities": [{"quantity": "the anatase phase's energy over the rutile one's, in meV per formula unit", "methods_and_checks": [{"for": ["n = 0"], "about": "DFT in VASP at 0 K, in small ordered cells, from structures that the learned potential PET-MAD proposed. Each functional has its own relaxations, but for HSE06, which is on the r²SCAN+rVV10 structures. Of the checks against measurements that bear on such cells, r²SCAN+rVV10 passed none and missed 1, as the members' records say. Every method here puts undoped anatase, brookite and α-PbO₂-type TiO₂ below rutile, though all three are measured to lie above it."}, {"for": ["n = 1 in 16 formula units, Ti₁₅InHO₃₂", "n = 1 in 8 formula units, Ti₇InHO₁₆", "n = 2 in 8 formula units, Ti₆In₂H₂O₁₆"], "about": "DFT in VASP at 0 K, in small ordered cells, from structures that the learned potential PET-MAD proposed. Each functional has its own relaxations, but for HSE06, which is on the r²SCAN+rVV10 structures. Of the checks against measurements that bear on such cells, r²SCAN+rVV10 passed none and missed 1, as the members' records say. A doped cell is one arrangement in one shape of cell, either of which can decide the sign of a change. Every method here puts undoped anatase, brookite and α-PbO₂-type TiO₂ below rutile, though all three are measured to lie above it."}], "members": [{"member": "n = 0", "r²SCAN+rVV10": -4.3, "PBEsol": -62.8, "LDA": -34.6, "HSE06": -91.3}, {"member": "n = 1 in 16 formula units, Ti₁₅InHO₃₂", "r²SCAN+rVV10": 22.0, "PBEsol": -36.3, "LDA": -7.7, "HSE06": -66.3}, {"member": "n = 1 in 8 formula units, Ti₇InHO₁₆", "r²SCAN+rVV10": 46.7, "PBEsol": -11.3, "LDA": 17.3, "HSE06": -35.4}, {"member": "n = 2 in 8 formula units, Ti₆In₂H₂O₁₆", "note": "As the cell repeats, its added In atoms form endless sheets of sites under 4.7 Å apart. The rutile cell ends in another form in r²SCAN+rVV10 than in PBEsol and the LDA, so their values are for different structures, in which some distances differ by about 1.6 Å or more, even at one volume.", "r²SCAN+rVV10": 79.9, "PBEsol": 8.6, "LDA": 32.7, "HSE06": 5.3}], "agreement": {"margin": 1.5, "all methods": {"on_each_member's_sign": {"agree": 2, "disagree": 2}, "on_each_pair's_order": {"agree": 6, "disagree": 0}}, "PBEsol against r²SCAN+rVV10": {"on_each_member's_sign": {"agree": 2, "disagree": 2}, "on_each_pair's_order": {"agree": 6, "disagree": 0}, "mean_difference": -61.5, "mean_absolute_difference_as_percent_of_the_mean_size": 161.0, "mean_absolute_difference_in_changes_between_members_as_percent_of_their_mean_size": 14.5}, "LDA against r²SCAN+rVV10": {"on_each_member's_sign": {"agree": 3, "disagree": 1}, "on_each_pair's_order": {"agree": 6, "disagree": 0}, "mean_difference": -34.1, "mean_absolute_difference_as_percent_of_the_mean_size": 89.3, "mean_absolute_difference_in_changes_between_members_as_percent_of_their_mean_size": 19.5}, "HSE06 against r²SCAN+rVV10": {"on_each_member's_sign": {"agree": 2, "disagree": 2}, "on_each_pair's_order": {"agree": 6, "disagree": 0}, "mean_difference": -83.0, "mean_absolute_difference_as_percent_of_the_mean_size": 217.1, "mean_absolute_difference_in_changes_between_members_as_percent_of_their_mean_size": 16.6}}}]}